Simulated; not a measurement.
{"formula": "Sc3Ru4Sn", "space_group": "R-3m", "property": "Bader charges", "method": {"name": "r²SCAN, with Bader's analysis of the density", "program": "our DFT code", "known_error": "In our tests on over 100 crystals, our DFT code's and VASP's mean charges of an element differed by 0.01 e in the median, and by about 0.3 e at most, in perchlorates, where our DFT code's match a calculation with all the electrons."}, "notes": ["Sites are numbered by element in the order of the structure's list, and are given only where an element's atoms differ by 0.05 e or more.", "A Bader charge is not an oxidation state: in a salt it's usually smaller, and in an alloy it also counts how the atoms share the space.", "Our own script averages the atoms' charges, and gives any maximum of the density on a bond between two like atoms of a non-metal or metalloid to those atoms.", "Electrons between the atoms, as in an electride, count as an atom's unless the density has a maximum there.", "The values leave out spin–orbit coupling."], "values": {"mean_charges_e": {"Sc": 1.51, "Ru": -1.21, "Sn": 0.32}, "charges_of_unlike_sites_e": {"Ru1": -1.09, "Ru2": -1.33}, "mean_basin_volumes_Å3": {"Sc": 9.9, "Ru": 21.0, "Sn": 16.7}}, "structure": {"cell": {"a": 4.519, "c": 22.086}, "sites": [["Sc", "3a", 0, 0, 0], ["Sc", "6c", 0, 0, 0.2486], ["Ru", "6c", 0, 0, 0.1255], ["Ru", "6c", 0, 0, 0.3762], ["Sn", "3b", 0, 0, 0.5]], "relaxed_in": "r²SCAN", "starting_structure": "a calculated one from the Alexandria database"}, "ground_state": {"method": "r²SCAN", "program": "our DFT code", "energy_above_hull_meV_per_atom": 9, "magnetic_order": "none"}, "run_times": {"this_property": ["Our DFT code, r²SCAN single point with Bader charges (8 atoms, 864 k-points): 24 s on 4 vCPUs (AMD EPYC)."]}}